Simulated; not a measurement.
{"formula": "BaNiO3", "space_group": "P6_3/mmc", "property": "spontaneous polarisation and its reversal", "method": {"name": "the symmetry of the structure as r²SCAN+U (U = 2.4 eV on Ni) relaxed it, within 0.03 Å", "program": "dft", "known_error": "A shallow polar well can be lost in this method, as that of SbSI, a real ferroelectric, was in our tests."}, "notes": ["The remaining notes are on the crystal's structure and ground state.", "In a compound of low-spin Fe, Co or Ni without moments, the gap in r²SCAN+U can be too wide as well as too narrow."], "values": {"spontaneous_polarisation_μC_per_cm2": 0}, "structure": {"cell": {"a": 5.65, "c": 4.779}, "sites": [["Ba", "2c", "1/3", "2/3", 0.25], ["Ni", "2a", 0, 0, 0], ["O", "6h", 0.8531, 0.7062, 0.25]], "relaxed_in": "r²SCAN+U (U = 2.4 eV on Ni)", "starting_structure": "a calculated one from the Materials Project"}, "ground_state": {"method": "r²SCAN+U", "program": "dft", "energy_above_hull_meV_per_atom": 0, "magnetic_order": "none"}, "notes_on_the_results": {"notes": ["The polar starting structure relaxes into one that isn't polar, and so has nothing to reverse.", "The remaining notes are on the crystal's structure and ground state.", "The crystal's relaxation began in space group P6_3mc with 10 atoms in the primitive cell, and ended within 0.03 Å of the higher symmetry of space group P6_3/mmc."]}}